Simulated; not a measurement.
{"formula": "Ba2(C2O4)2·7H2O", "space_group": "C2/c", "property": "one free layer's structure and bands, and the energy to peel it off the crystal", "method": {"name": "r²SCAN+rVV10, with HSE06 for the gap that is marked so", "program": "dft", "known_error": "In our tests its exfoliation energies lay within the wide scatter of measurements for three crystals and 35% under the one measurement for a fourth, the gaps of 11 monolayers were on average a fifth narrower than tunnelling spectra give on a substrate (which itself narrows them), and the ionisation energies of three dichalcogenides were within 0.15 eV of the usual values on a substrate, so that with the narrow gaps their affinities came out 0.4 to 0.6 eV too large, while wide-gap BN's ionisation energy was 1.5 eV too small. Those tests were all without HSE06."}, "notes": ["Energies are for each Å² that the layer has in the crystal.", "The layers touch through hydrogen atoms and may be held by hydrogen bonds, which hold none of the crystals in our tests.", "Here k is in the reciprocal vectors of the layer's cell.", "The layer's values leave out spin–orbit coupling.", "The shortest contact between the crystal's layers is H–O.", "The layer was relaxed with about 14 Å of vacuum between its images, keeping its symmetry, and wasn't tested for distortions or unstable vibrations.", "The space group and the ground state are the bulk crystal's, as are the sizes of the errors in the later notes, though their warnings about the method hold for the layer too.", "The remaining notes are on the crystal's structure and ground state.", "The gap in r²SCAN+rVV10 is typically 20 to 30% too narrow, by our tests."], "caution": "Some of these results are doubtful; see the notes after them.", "values": {"exfoliation_energy_meV_per_Å2": null, "exfoliation_energy_without_relaxing_the_layer_meV_per_Å2": 178.4, "layer_band_gap_eV": null, "layer_spacing_in_the_crystal_Å": 6.84, "shortest_contact_between_layers_Å": 1.71}, "structure": {"free_layer": {"layer_group_in_its_standard_setting": "c211", "cell": {"a": 7.752, "b": 7.906, "gamma": 119.36}, "columns": ["element", "x", "y", "height_Å"], "atoms": [["Ba", 0.7972, 0.6964, -0.029], ["Ba", 0.1009, 0.3036, 0.029], ["H", 0.6182, 0.4865, -2.72], ["H", 0.4128, 0.4695, -2.423], ["H", 0.9207, 0.944, -2.412], ["H", 0.8305, 0.0814, -2.385], ["H", 0.701, 0.2772, -1.219], ["H", 0.2124, 0.9122, -0.533], ["H", 0.3599, 0.7176, -0.296], ["H", 0.6422, 0.2824, 0.296], ["H", 0.3002, 0.0878, 0.533], ["H", 0.4238, 0.7228, 1.219], ["H", 0.7491, 0.9186, 2.385], ["H", 0.9767, 0.056, 2.412], ["H", 0.9433, 0.5305, 2.423], ["H", 0.1317, 0.5135, 2.72], ["C", 0.0107, 0.4234, -2.718], ["C", 0.041, 0.6207, -2.193], ["C", 0.4204, 0.3793, 2.193], ["C", 0.5873, 0.5766, 2.718], ["O", 0.8348, 0.2963, -2.935], ["O", 0.158, 0.3973, -2.685], ["O", 0.9416, 0.6928, -2.63], ["O", 0.5303, 0.4774, -2.002], ["O", 0.8565, 0.9935, -1.82], ["O", 0.153, 0.684, -1.162], ["O", 0.7519, 0.3098, -0.311], ["O", 0.1839, 0.0, 0.0], ["O", 0.4421, 0.6902, 0.311], ["O", 0.4689, 0.316, 1.162], ["O", 0.863, 0.0065, 1.82], ["O", 0.0529, 0.5226, 2.002], ["O", 0.2488, 0.3072, 2.63], ["O", 0.7608, 0.6027, 2.685], ["O", 0.5386, 0.7037, 2.935]], "relaxed_in": "r²SCAN+rVV10"}, "bulk_crystal": {"cell": {"a": 13.329, "b": 7.482, "c": 14.893, "beta": 113.34}, "sites": [["Ba", "8f", 0.179, 0.0591, 0.2798], ["H", "8f", 0.0185, 0.3833, 0.3058], ["H", "8f", 0.024, 0.0943, 0.415], ["H", "8f", 0.0273, 0.1101, 0.9066], ["H", "8f", 0.0625, 0.3441, 0.6858], ["H", "8f", 0.121, 0.3625, 0.7981], ["H", "8f", 0.1409, 0.1746, 0.5802], ["H", "8f", 0.2387, 0.0769, 0.5715], ["C", "8f", 0.0877, 0.3219, 0.0471], ["C", "8f", 0.1299, 0.4256, 0.9783], ["O", "4e", 0, 0.3029, 0.25], ["O", "8f", -0.0024, 0.2416, 0.0066], ["O", "8f", 0.0282, -0.0019, 0.3709], ["O", "8f", 0.0713, 0.4198, 0.8878], ["O", "8f", 0.1303, 0.3121, 0.7411], ["O", "8f", 0.1467, 0.3227, 0.1363], ["O", "8f", 0.2113, 0.1219, 0.62], ["O", "8f", 0.2197, 0.5036, 0.0171]], "relaxed_in": "r²SCAN+rVV10", "starting_structure": "a calculated one from the Materials Project"}}, "ground_state": {"method": "r²SCAN+rVV10", "program": "dft", "energy_above_hull_meV_per_atom": 24, "magnetic_order": "none"}, "notes_on_the_results": {"notes": ["As the free layer relaxes it breaks or forms bonds (Ba–O goes from 4.06 to 2.84 Å), so it's no longer the crystal's layer. The state of the free layer is in doubt, since its cell was still changing at our limit on its steps. So the relaxed layer's figures are unreliable, and none is given as a value. Its structure is given as its runs left it.", "The layer changes its shape when it's freed, with atoms moving by up to 2.8 Å.", "In the search for a better stacking of the layers, at least one stacking formed or broke a bond as its atoms relaxed, and is counted as it was before that.", "The layer's gap comes out indirect, with its valence top at k = (0.5, 0) and its conduction bottom at Γ, but by under 0.1 eV, too little for the method to settle.", "In HSE06, by the DFT code, at the same positions and without spin–orbit coupling, the layer's gap is 5.52 eV, direct or nearly so. The crystal's gap in HSE06 is 5.44 eV."]}, "run_times": {"this_property": ["r²SCAN+rVV10 single point, 8 runs: from 9 s to 19 s (both of those: 70 atoms, 18 k-points) on 16 vCPUs (AMD EPYC), summing to 1.8 min.", "r²SCAN+rVV10 relaxation in a fixed cell, 12 runs: from 21 s (35 atoms, 9 k-points, cell with vacuum, 8 steps) to 60 s (70 atoms, 18 k-points, 17 steps) on 16 vCPUs (AMD EPYC), summing to 6.0 min.", "r²SCAN+rVV10 single point with band energies, 2 runs (35 atoms, 9 k-points, cell with vacuum): 40 s (bands at 35 k-points) and 43 s (bands at 34 k-points) on 16 vCPUs (AMD EPYC).", "HSE06 single point with band energies, 2 runs: 30 s (70 atoms, 15 k-points, bands at 3 k-points) and 45 s (35 atoms, 9 k-points, bands at 2 k-points, cell with vacuum) on 32 vCPUs (AMD EPYC).", "Together these used 3.1 vCPU-hours."]}}